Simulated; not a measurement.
{"formula": "Sr5P8", "space_group": "C2/m", "property": "electric field gradients and quadrupole couplings", "method": {"name": "r²SCAN+rVV10", "program": "dft", "known_error": "In our tests on 74 crystals, 83 quadrupole couplings of various elements lay typically 10% from the measured ones, and within 25% four times in five, though small ones can be far off."}, "notes": ["The gradients are for atoms at rest. Vzz is the tensor's principal value of largest size. A coupling is the size of eQVzz/h, for the isotope's tabulated quadrupole moment Q (Stone, IAEA, INDC(NDS)-0833, 2021). A site's number counts its element's sites in the structure's order.", "The remaining notes are on the crystal's structure and ground state.", "The gap in r²SCAN+rVV10 is typically 20 to 30% too narrow, by our tests."], "structure": {"cell": {"a": 7.219, "b": 12.406, "c": 7.826, "beta": 108.19}, "sites": [["Sr", "2a", 0, 0, 0], ["Sr", "4g", 0, 0.3234, 0], ["Sr", "4h", 0, 0.1651, 0.5], ["P", "4i", 0.2891, 0, 0.7391], ["P", "4i", 0.4481, 0, 0.3393], ["P", "8j", 0.2245, 0.3527, 0.7352]], "relaxed_in": "r²SCAN+rVV10", "starting_structure": "a calculated one, made by putting other elements into a structure from the Materials Project or the Crystallography Open Database and relaxing it with the learned potential PET-OMat"}, "values": {"sites": {"Sr1": {"Vzz_1e21_V_per_m2": 10.4, "asymmetry": 0.3, "Vzz_axis": "towards a neighbouring P", "isotope": "87Sr", "quadrupole_coupling_size_MHz": 76.8, "highest_NQR_line_MHz": 12.7}, "Sr2": {"Vzz_1e21_V_per_m2": -5.37, "asymmetry": 0.02, "Vzz_axis": "towards a neighbouring P", "isotope": "87Sr", "quadrupole_coupling_size_MHz": 39.6, "highest_NQR_line_MHz": 6.6}, "Sr3": {"Vzz_1e21_V_per_m2": 0.4, "asymmetry": 0.31, "Vzz_axis": "at 69° to its shortest bond (to P)", "isotope": "87Sr", "quadrupole_coupling_size_MHz": 2.92, "highest_NQR_line_MHz": 0.483}, "P1": {"Vzz_1e21_V_per_m2": 11.5, "asymmetry": 0.1}, "P2": {"Vzz_1e21_V_per_m2": 1.47, "asymmetry": 0.39}, "P3": {"Vzz_1e21_V_per_m2": 11.4, "asymmetry": 0.16}}}, "ground_state": {"method": "r²SCAN+rVV10", "program": "dft", "energy_above_hull_meV_per_atom": 5, "magnetic_order": "none"}, "run_times": {"this_property": ["r²SCAN+rVV10 single point with electric field gradients (13 atoms, 120 k-points): 8 s on 16 vCPUs (AMD EPYC)."]}}